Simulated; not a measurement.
{"formula": "BiNiNpO6", "space_group": "P-31c", "property": "orbital make-up of the electronic states", "method": {"name": "r²SCAN+U (U = 2.4 eV on Ni and 1 eV on Np), with Löwdin's projections of the states", "program": "dft", "known_error": "We haven't tested it with a U on an f shell, and without a U another choice of orbitals often changes a share by 10 to 60% of itself, and typically moves a centre by 0.1 eV, or by 0.3 for an early metal's d and 0.7 for a metal's p."}, "notes": ["The DFT code projects the states on free atoms' orbitals, made orthogonal by Löwdin's method, and our own script averages over energy, so counts and shares are approximate.", "A shell's centre is the mean energy of the middle 80% of its filled states, over all its element's atoms, and its marks are the means around their 10% and 90% points. Its count includes its share of the bonds, so a formally empty shell has one too.", "What a shell has below the lowest energy that is counted, as in the 2s bands of N, O and F, is left out, so its count can be short.", "Energies are from the valence-band top, and states are counted down to −12 eV, or −17 for Bi 6s. A shell may have gaps between its marks, so its centre is a mean and needn't be a level. Weight in a distant band can pull a mark far out, and the centre too.", "The U lowers the filled states of the shell that it acts on and raises the empty ones, so these figures depend on its size.", "In reality the 5f states of Np are much changed by spin–orbit coupling and by correlation, which are left out, so their figures are only a rough guide.", "The shares of the highest filled and the lowest empty state are means over any states that are degenerate with them. Those within 0.3 eV can differ, since a flatter band nearby can outweigh that state.", "The rest of the states lies in shells that aren't named, such as most elements' outer s, or in no orbital, as between the atoms. Most metals' empty p shells aren't projected on, so their neighbours' counts and shares take in part of that weight.", "The d shell of Np is wide enough to take in part of the neighbours' states, so its weight in the filled states can be too high.", "These states are calculated without spin–orbit coupling, which would split Bi 6p.", "The remaining notes are on the crystal's structure and ground state.", "The ground state's two gaps alone don't show whether spin–orbit coupling has inverted the bands.", "In our tests on oxides of divalent Mn or Ni, the gap in r²SCAN with a U was mostly too narrow, by up to 1.8 eV.", "With spin–orbit coupling a gap in r²SCAN+U is usually too narrow, unless the bands are inverted, so it needn't be nearer the real one than the gap without.", "r²SCAN+U can choose the wrong magnetic order, or give one to a crystal that really has none."], "caution": "The crystal's structure or ground state is in some doubt; see the notes after the results.", "values": {"filled_shells": {"Bi 6s": {"electrons_per_atom": 1.8, "centre_eV": -8.36, "lower_mark_eV": -11.0, "upper_mark_eV": -1.1}, "Bi 6p": {"electrons_per_atom": 1.1, "centre_eV": -4.37, "lower_mark_eV": -5.7, "upper_mark_eV": -1.7}, "Ni 3d": {"electrons_per_atom": 8.2, "centre_eV": -3.1, "lower_mark_eV": -5.5, "upper_mark_eV": -1.2}, "Np 6d": {"electrons_per_atom": 1.7, "centre_eV": -4.43, "lower_mark_eV": -5.8, "upper_mark_eV": -2.3}, "Np 5f": {"electrons_per_atom": 3.5, "centre_eV": -2.73, "lower_mark_eV": -4.4, "upper_mark_eV": -1.0}, "O 2p": {"electrons_per_atom": 4.7, "centre_eV": -3.1, "lower_mark_eV": -5.3, "upper_mark_eV": -1.1}}, "shares_within_0.3_eV_of_the_valence_band_top_percent": {"O 2p": 65, "Ni 3d": 12, "Bi 6s": 9, "Np 5f": 6, "Np 6d": 1, "Bi 6p": 1, "the rest": 5}, "shares_within_0.3_eV_of_the_conduction_band_bottom_percent": {"Np 5f": 99, "O 2p": 1}, "shares_of_the_highest_filled_state_percent": {"O 2p": 65, "Bi 6s": 11, "Ni 3d": 10, "Np 5f": 8, "Np 6d": 1, "Bi 6p": 1, "the rest": 5}, "shares_of_the_lowest_empty_state_percent": {"Np 5f": 99}}, "structure": {"cell": {"a": 5.301, "c": 10.117}, "sites": [["Bi", "2b", 0, 0, 0], ["Ni", "2c", "1/3", "2/3", 0.25], ["Np", "2d", "2/3", "1/3", 0.25], ["O", "12i", 0.0072, 0.3599, 0.6394]], "relaxed_in": "r²SCAN+U (U = 2.4 eV on Ni and 1 eV on Np)", "starting_structure": "a calculated one from the Alexandria database"}, "ground_state": {"method": "r²SCAN+U", "program": "dft", "energy_above_hull_meV_per_atom": 86, "magnetic_order": "antiferromagnetic", "kind_of_order_is_decided_in_this_method": false}, "notes_on_the_results": {"notes": ["The remaining notes are on the crystal's structure and ground state.", "The magnetic order is undecided, since the lowest states are too close to rank with confidence.", "The gap depends on the order: in r²SCAN+U and on the same k-points, another state, with a net moment of 2.0 μB per formula unit, has a gap that is 0.18 eV narrower."]}, "run_times": {"this_property": ["r²SCAN+U single point with density of states (18 atoms, 147 k-points, 864-point k-mesh for the density of states, spin-polarised): 2.1 min on 16 vCPUs (Intel Xeon)."]}}